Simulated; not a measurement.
{"film": "fluorosilicate glass (SiOF) with 7% F", "guest": "Sn", "method": "Plane-wave PAW DFT in our DFT code, at Γ, in fixed periodic cells with one added atom of the guest. Many starts were proposed by a learned potential, and r²SCAN found every structure here, with a cutoff of 330 eV, coarse grids and a held total spin. Energies are single points at those structures, with a free spin and the program's search for lower electronic states, in r²SCAN, r²SCAN+rVV10 and PBEsol at 570 eV, and in HSE06 and DD-PBE0 at 510 eV. (The cutoffs are smooth, and the program's warnings quote their upper ends, 10% higher.) Another method may prefer another site, spin or path than r²SCAN's. DD-PBE0 is PBE0 with 1/ε∞ of exact exchange, here 0.48. A full shell with a wide gap was tested for a magnetic state only in r²SCAN. There is no spin–orbit coupling, and no thermal or zero-point term. A cell's highest filled and lowest empty Kohn–Sham levels are given where they lie at the guest, shifted for its images, which can put them outside the gap.", "cells": "The film is modelled by 5 periodic cells, with no surface, which were chosen from 12 for a low energy and a wide gap. Each was built from chosen groups, with no dangling bond, by Wooten, Winer and Weaire's bond switching on our own rough springs, at a chosen 2.1 g/cm³, so its chemistry is assumed, and a deposited film has more defects. The learned potential PET-MAD-S 1.6 then relaxed each, with or without a brief anneal, and kept whichever of 50 or more local disturbances lowered it, and r²SCAN+rVV10 relaxed it to zero stress. This record uses 3 of them.", "check_against_measurements": "We found no measured energy of solution or charge level to check these against. Ten ions' bonds in silica, two silicate glasses and As₂Se₃ were a mean of 3.7% from those in X-ray absorption, and mostly too long, which missed our mark of 3%. The measured ions have compensating charges nearby, which these lack, and six are in a glass of another composition.", "known_errors": "Cells scatter by a median 0.14 eV, and in 10 trials another seed's first search moved the stablest energy by a mean of 0.15 eV (each about 6% of a typical one), and at worst by 0.65 eV. In cells four times as large, 9 energies at charge +1 moved by a mean of 0.02 eV (about 1%), 16 at +2 by 0.10 eV (2%), and 10 at higher charges by 0.25 eV (5%), and at worst by 0.53 eV. About a tenth of charged sites have a potential that is centred away from the guest, and can be further off. VASP's r²SCAN, at the same structures, differed from 21 energies of solution by a mean of 0.04 eV (1.5%). A search twice as hard found a site over 0.1 eV lower for 16 of 81 charges, and ended that much higher for 3. Real films have rarer and deeper sites, and other defects, than a few small cells do, and their density may differ.", "film_alone": {"atoms_in_a_cell": {"Si": 36, "F": 8, "O": 68}, "density_g_per_cm3": 2.2, "r²SCAN_permittivity_at_Γ_as_a_median_of_three_cells": {"static": 3.58, "optical": 2.07}, "gap_at_Γ_eV": {"r²SCAN": 6.57, "r²SCAN+rVV10": 6.45, "PBEsol": 5.86, "HSE06": 7.68, "DD-PBE0": 10.86}}, "definitions": "An energy of solution is that of moving one atom from its own crystal (white (β) Sn, relaxed in each semilocal method on a dense mesh), or from the vacuum, to the lowest site found in a cell. Any electrons go to or from the middle of that method's gap. A real contact sets another Fermi level, and each eV higher adds the charge × 1 eV, so a negative energy needn't mean that the metal dissolves. A charge is the whole cell's, and needn't be the guest's oxidation state. Its images are corrected by Kumagai and Oba's scheme. Charges from 0 to +3 were tried. A learned potential relaxed over 100 starts in a cell, in its voids and its bonds, and at each charge r²SCAN relaxed the lowest few and some others. The guest replaces no atom, so a slow reaction with the film could end lower. A charge has values only if r²SCAN leaves no loose electron, hole or spin in the film in at least half of the cells, though the film's own bonds may take up or give a pair of electrons. A level under 0 or over the gap lies in a band. Two of the film's atoms count as bonded up to 0.33 Å over their covalent radii's sum, unless both are Si, Ge, B or P and they share two or more N, O or C neighbours. A bond is listed as broken or made only if their distance also changes by over 0.5 Å, and a metal's contacts with metals, Si or Ge aren't listed.", "stablest_charge_at_mid-gap": {"r²SCAN": "+1", "r²SCAN+rVV10": "+1", "PBEsol": "+1", "HSE06": "+1", "DD-PBE0": "+1"}, "its_mean_energy_of_solution_eV": {"from_its_crystal": {"r²SCAN": 2.1, "r²SCAN+rVV10": 1.93, "PBEsol": 2.31}, "from_the_free_atom": {"r²SCAN": -1.03, "r²SCAN+rVV10": -1.46, "PBEsol": -1.26, "HSE06": -1.07, "DD-PBE0": -1.36}}, "references'_moments_μB": {"the_free_atom": 2.0}, "mean_charge_levels_over_the_valence_edge_eV": {"r²SCAN": {"+2/+1": 2.29, "+1/0": 3.84}, "r²SCAN+rVV10": {"+2/+1": 2.29, "+1/0": 3.83}, "PBEsol": {"+2/+1": 2.22, "+1/0": 3.36}, "HSE06": {"+2/+1": 3.16, "+1/0": 4.75}, "DD-PBE0": {"+2/+1": 4.99, "+1/0": 6.84}}, "methods_agree_on": {"the_stablest_charge": true, "the_sign_from_its_crystal": true, "the_sign_from_the_free_atom": true}, "by_charge": {"0": {"mean_from_its_crystal_eV": {"r²SCAN": 2.65, "r²SCAN+rVV10": 2.54, "PBEsol": 2.74}, "mean_from_the_free_atom_eV": {"r²SCAN": -0.48, "r²SCAN+rVV10": -0.84, "PBEsol": -0.83, "HSE06": -0.16, "DD-PBE0": 0.05}, "r²SCAN_lowest_sites": {"cell 1": {"from_its_crystal_eV": 2.66, "film's_bonds_changed": {"broken": {"Si–F": 1}}, "neighbours_Å": "F 1.98, Si 2.73", "guest's_Bader_charge_e": 1.07, "cell's_moment_μB": 0, "highest_filled_level": {"over_the_film's_valence_edge_eV": 2.64, "share_on_the_guest": 0.42}, "lowest_empty_level": {"over_the_film's_valence_edge_eV": 5.12, "share_on_the_guest": 0.61}, "atoms_within_3.6_Å_of_the_guest_xyz": "F -1.68 -0.18 -1.03; Si -0.13 2.64 -0.67; F 0.52 -1.18 -2.52; O 2.95 -0.17 -0.82; O 1.87 1.33 -2.70; O -1.56 3.23 -0.15"}, "cell 2": {"from_its_crystal_eV": 2.79, "film's_bonds_changed": {"broken": {"Si–F": 1}}, "neighbours_Å": "F 2.02, F 2.40, Si 2.65", "guest's_Bader_charge_e": 1.09, "cell's_moment_μB": 0, "highest_filled_level": {"over_the_film's_valence_edge_eV": 2.81, "share_on_the_guest": 0.42}, "lowest_empty_level": {"over_the_film's_valence_edge_eV": 5.88, "share_on_the_guest": 0.5}, "atoms_within_3.6_Å_of_the_guest_xyz": "F -0.17 -2.01 0.17; F 2.12 -0.85 -0.75; Si 0.44 -0.50 2.56; O -2.68 -1.03 0.18; O -1.52 -1.80 -2.08; O -2.72 1.36 1.19; O -1.05 -0.77 3.21; O -1.50 3.12 -0.22; Si -3.48 0.37 0.17; Si -2.56 -2.23 -0.93"}, "cell 3": {"from_its_crystal_eV": 2.51, "film's_bonds_changed": {"broken": {"Si–O": 1}}, "neighbours_Å": "O 2.08, Si 2.64", "guest's_Bader_charge_e": 1.03, "cell's_moment_μB": 0, "highest_filled_level": {"over_the_film's_valence_edge_eV": 2.82, "share_on_the_guest": 0.4}, "lowest_empty_level": {"over_the_film's_valence_edge_eV": 5.49, "share_on_the_guest": 0.56}, "atoms_within_3.6_Å_of_the_guest_xyz": "O -0.10 -0.71 -1.95; Si 2.33 0.66 -1.06; O 1.40 -2.20 0.50; O 0.95 -0.92 2.65; Si -0.68 0.01 -3.25; O -2.85 -1.49 -1.24; O -3.18 1.13 -0.76; Si 1.69 -2.24 2.11; O 2.94 -0.62 -1.92; O 3.44 0.97 0.10"}}}, "+1": {"mean_from_its_crystal_eV": {"r²SCAN": 2.1, "r²SCAN+rVV10": 1.93, "PBEsol": 2.31}, "mean_from_the_free_atom_eV": {"r²SCAN": -1.03, "r²SCAN+rVV10": -1.46, "PBEsol": -1.26, "HSE06": -1.07, "DD-PBE0": -1.36}, "r²SCAN_lowest_sites": {"cell 1": {"from_its_crystal_eV": 2.08, "charge_correction_in_that_eV": 0.44, "film's_bonds_changed": "none", "neighbours_Å": "O 2.42", "guest's_Bader_charge_e": 0.91, "cell's_moment_μB": 1.0, "guest's_Hirshfeld_moment_μB": 0.77, "highest_filled_level": {"over_the_film's_valence_edge_eV": 2.64, "share_on_the_guest": 0.72}, "lowest_empty_level": {"over_the_film's_valence_edge_eV": 4.19, "share_on_the_guest": 0.63}, "atoms_within_3.6_Å_of_the_guest_xyz": "O -0.35 -2.29 -0.71; O -0.76 -1.45 2.22; O -2.08 0.71 1.93; F 0.73 0.63 -2.84; O -1.82 -0.96 -2.45; F 0.21 3.14 -0.90; Si -1.51 -2.44 -1.91; Si -1.98 -0.58 2.91"}, "cell 2": {"from_its_crystal_eV": 2.12, "charge_correction_in_that_eV": 0.41, "film's_bonds_changed": "none", "neighbours_Å": "O 2.52, O 2.61", "guest's_Bader_charge_e": 0.89, "cell's_moment_μB": 1.0, "guest's_Hirshfeld_moment_μB": 0.78, "highest_filled_level": {"over_the_film's_valence_edge_eV": 2.83, "share_on_the_guest": 0.72}, "lowest_empty_level": {"over_the_film's_valence_edge_eV": 4.31, "share_on_the_guest": 0.62}, "atoms_within_3.6_Å_of_the_guest_xyz": "O -2.34 -0.93 0.03; O 1.96 -0.60 1.61; O -1.72 0.36 -2.03; O 2.94 0.22 -0.68; O -1.04 -2.63 1.41; O 0.22 1.88 -2.57; Si -3.04 -0.12 -1.20; F 0.10 -0.77 3.31; Si 3.35 -0.38 0.77; F 1.83 -2.83 -0.77; Si -2.55 -2.21 1.02"}, "cell 3": {"from_its_crystal_eV": 2.09, "charge_correction_in_that_eV": 0.42, "film's_bonds_changed": "none", "neighbours_Å": "O 2.49, O 2.56", "guest's_Bader_charge_e": 0.88, "cell's_moment_μB": 1.0, "guest's_Hirshfeld_moment_μB": 0.78, "highest_filled_level": {"over_the_film's_valence_edge_eV": 2.55, "share_on_the_guest": 0.74}, "lowest_empty_level": {"over_the_film's_valence_edge_eV": 4.1, "share_on_the_guest": 0.61}, "atoms_within_3.6_Å_of_the_guest_xyz": "O 2.08 -0.39 -1.31; O 1.89 1.72 -0.02; O -2.15 -1.84 -0.25; O -2.27 -0.53 1.92; O -0.77 1.54 2.67; F -0.79 -2.07 -2.35; Si 2.92 1.00 -1.09; O 0.18 3.33 1.03; Si -2.62 -1.99 1.31; Si -2.29 -2.08 -1.84"}}}, "+2": {"mean_from_its_crystal_eV": {"r²SCAN": 3.09, "r²SCAN+rVV10": 2.87, "PBEsol": 3.02}, "mean_from_the_free_atom_eV": {"r²SCAN": -0.04, "r²SCAN+rVV10": -0.52, "PBEsol": -0.55, "HSE06": -0.38, "DD-PBE0": -0.92}, "r²SCAN_lowest_sites": {"cell 1": {"from_its_crystal_eV": 2.98, "charge_correction_in_that_eV": 1.7, "film's_bonds_changed": "none", "neighbours_Å": "O 2.35, O 2.40, F 2.43, O 2.48", "guest's_Bader_charge_e": 1.63, "cell's_moment_μB": 0, "lowest_empty_level": {"over_the_film's_valence_edge_eV": 3.07, "share_on_the_guest": 0.57}, "atoms_within_3.6_Å_of_the_guest_xyz": "O -2.05 1.14 -0.09; O 0.70 -2.30 -0.08; F 0.72 0.19 2.31; O -1.25 -1.67 1.34; O -1.98 -0.72 -1.79; Si -2.59 0.81 -1.63; O 2.64 -1.17 -1.32; F 1.44 1.72 -2.28; Si -0.47 -3.06 0.84; Si 2.37 -2.33 -0.25; O -1.14 3.01 1.42; Si -2.52 2.37 0.96"}, "cell 2": {"from_its_crystal_eV": 3.02, "charge_correction_in_that_eV": 1.83, "film's_bonds_changed": "none", "neighbours_Å": "O 2.34, O 2.40, O 2.42, O 2.63", "guest's_Bader_charge_e": 1.59, "cell's_moment_μB": 0, "lowest_empty_level": {"over_the_film's_valence_edge_eV": 3.03, "share_on_the_guest": 0.58}, "atoms_within_3.6_Å_of_the_guest_xyz": "O -2.19 0.16 0.82; O -0.30 -2.35 0.35; O -0.60 0.33 -2.32; O 0.72 -1.72 -1.85; O -0.41 2.36 2.03; Si 0.55 -3.04 -0.92; Si 0.15 -0.91 -3.15; F -2.35 -1.74 -1.55; O -0.94 3.24 -0.31; Si -2.39 -0.40 2.41; O -2.81 1.29 -1.52; O -1.72 -1.86 2.46; Si -3.40 0.98 -0.07; Si -1.80 1.42 -2.76"}, "cell 3": {"from_its_crystal_eV": 3.27, "charge_correction_in_that_eV": 1.74, "film's_bonds_changed": "none", "neighbours_Å": "O 2.31, O 2.43, O 2.46", "guest's_Bader_charge_e": 1.58, "cell's_moment_μB": 0, "lowest_empty_level": {"over_the_film's_valence_edge_eV": 2.39, "share_on_the_guest": 0.63}, "atoms_within_3.6_Å_of_the_guest_xyz": "O 1.20 1.82 -0.76; O 0.82 -0.41 2.25; O 1.45 -0.29 -1.97; O -1.34 1.64 1.68; O 2.94 0.39 1.02; O -2.90 -0.41 1.12; Si 2.24 1.15 -1.91; Si -2.41 0.54 2.33; O -2.81 -1.69 -1.08; Si 2.46 -0.16 2.46; Si 1.09 3.35 -0.07; Si -0.20 -1.22 3.35; O -0.48 3.54 0.16"}}}}, "charges_with_no_value": {"+3": "In r²SCAN a hole lies in the film, or in a new bond between its anions, in most or all of the cells."}, "run_times": ["the guest's starting places, by geometry alone, 3 runs: 19 to 22 s each on 4 vCPUs (Intel Xeon).", "relaxations with a learned potential, and not DFT, 24 runs (113 atoms): 5 to 35 s each on one shared H100.", "relaxations at each charge, in r²SCAN at the searches' cutoff, in our DFT code, 3 runs (113 atoms): 3,284 to 4,827 s each on 8 vCPUs (Intel Xeon).", "single points in r²SCAN, then r²SCAN+rVV10, then PBEsol, with the search for lower states, in our DFT code, 12 runs (112 to 113 atoms): 61 to 485 s each on 8 vCPUs (AMD EPYC, Intel Xeon).", "single points in HSE06, then DD-PBE0, with the search for lower states, in our DFT code, 3 runs (112 atoms): 13 to 17 s each on one H200.", "single points in HSE06, then DD-PBE0, with the search for lower states, in our DFT code, 9 runs (113 atoms): 15 to 34 s each on one H100.", "relaxations of the film with the guest taken out, in r²SCAN at the searches' cutoff, in our DFT code, 3 runs (112 atoms): 204 to 574 s each on 4 vCPUs (AMD EPYC, Intel Xeon).", "the free atom in r²SCAN, in our DFT code (1 atoms): 185 s on 8 vCPUs (AMD EPYC).", "the free atom in r²SCAN+rVV10, in our DFT code (1 atoms): 380 s on 8 vCPUs (AMD EPYC).", "the free atom in PBEsol, in our DFT code (1 atoms): 100 s on 8 vCPUs (AMD EPYC).", "the free atom in HSE06, in our DFT code (1 atoms): 107 s on 8 vCPUs (AMD EPYC).", "the free atom in DD-PBE0, in our DFT code (1 atoms): 97 s on 8 vCPUs (AMD EPYC).", "the guest's own crystal, relaxed in r²SCAN, in our DFT code (4 atoms): 27 s on 8 vCPUs (AMD EPYC).", "the guest's own crystal, relaxed in r²SCAN+rVV10, in our DFT code (4 atoms): 42 s on 8 vCPUs (AMD EPYC).", "the guest's own crystal, relaxed in PBEsol, in our DFT code (4 atoms): 17 s on 8 vCPUs (AMD EPYC)."]}